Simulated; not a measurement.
{"material": "amorphous SiO₂/largely crystalline HfO₂ with an oxide layer of 75% Dy and 25% Lu", "family": "dipole layers between amorphous silica and largely crystalline hafnia", "design": {"dopant": "Dy", "codopant": "Lu", "share": 25}, "added_cations_1e14_per_cm2": {"Dy": 5.44, "Lu": 1.81}, "method": "Learned potentials made this structure. NEP89 quenched the two films, and PET-MAD relaxed them, and then, with every mass set to 25 u, melted the middle of the stack at 5000 K, held it at 3200 K for 4.5 ps, cooled it to 1400 K in 9 ps and then to 100 K, and relaxed it. r²SCAN in our DFT code at 500 eV (PAW, Γ point, dipole correction) then relaxed it for up to 12 steps, towards 0.12 eV/Å. Atoms tagged 0 stayed where the potentials put them, and those tagged 2 moved as one body. The undoped stacks' and crystalline oxides' values were calculated beforehand in our DFT code, with the same PAW files. A threshold shift is the vacuum step of a blank, which is the same stack with a layer of HfO₂, less this stack's. The learned potential is poor for open 4f shells, so it melted Y in place of Dy, and only the DFT relaxation tells the two apart. There Dy is trivalent, with its 4f electrons held in the core, so their levels are left out of the gap.", "check_against_measurements": "This method missed its check: for six elements, differences between mean shifts were 0.32 V off, where 0.25 was allowed and predicting no change gives 0.44. That supports a large change's direction, and not its size. The other quantities are unchecked. Measured with Dy alone, in other stacks: about −0.25 V from a 1 nm cap, of which an unknown share reached the interface (Van Elshocht et al., Journal of Vacuum Science and Technology B 27, 209, 2009). No measured shift was compared for Lu.", "limits": "There is no silicon channel, gate metal or fixed charge, and the layer was put at the interface by hand. The potentials have no explicit long-range electrostatics. PET-MAD's energies favour large dipoles more than r²SCAN's do, so it probably exaggerates differences between layers. The slab's free faces can set its gap. The melt's height is fixed by an assumed volume for each oxide, which the added thickness mostly repeats.", "note": "This is one small glass. Its step scatters from glass to glass by 0.6 to 1.2 V, depending on the layer, so only the mean of many is a prediction. A state's shares are as our DFT code divides it among the atoms, and another division would give other shares.", "caution": "Some of these results are doubtful; see the notes after them.", "zero_of_the_shifts": "The blank only adds HfO₂ to HfO₂, which should shift nothing, yet its vacuum step lies 0.26 ± 0.05 V from that of the stack with no layer, for an unknown cause. So the zero of these shifts is unsure by about that much, and those from the blank were mostly more negative than the measured ones.", "threshold_shift_of_all_cells_V": {"mean": -0.38, "standard_error": 0.07, "cells": 128, "mean_from_the_stack_with_no_layer": -0.116}, "r2SCAN": {"vacuum_step_hafnia_less_silica_eV": -0.726, "slab_gap_eV": 4.338, "highest_filled_state_shares": {"O": 0.95, "Si": 0.04, "Hf": 0.0, "Lu": 0.0, "Dy": 0.01}, "lowest_empty_state_shares": {"O": 0.48, "Si": 0.02, "Hf": 0.46, "Lu": 0.0, "Dy": 0.03}, "threshold_shift_V": -0.896, "largest_force_left_eV_per_angstrom": 0.073, "dopants": {"Dy": {"effective_coordination_number": 5.06, "oxygen_bond_angstrom": 2.263, "share_of_its_oxygens_on_Si": 0.58, "share_of_its_oxygens_on_Hf": 0.38}, "Lu": {"effective_coordination_number": 5.19, "oxygen_bond_angstrom": 2.237, "share_of_its_oxygens_on_Si": 0.45, "share_of_its_oxygens_on_Hf": 0.45}}, "Si_O_Si_bridges": 40, "oxygens_on_one_Si": 15, "O_O_bonds": 0}, "structure_from_the_learned_potentials": {"cell_angstrom": [10.5, 10.5, 29.0], "elements": "O Si O Si O O O Si Si Si Si O O O O O O O Si O O O O O O O O Si Si O O O Si Si Si Si O O O O O Si O Si Si O O Si O O O Si Si Si O O Si O O O O O O O O O O Si Si O O Si O O O O Hf O Hf O Hf O O O O O O O Hf O O O O Hf O Hf Hf Hf Hf Hf O O O O O O O O Hf Hf O O O O O O O O Hf Hf O O Hf O Hf O O Hf O Hf O Hf O O Hf O Hf O Hf Hf O Hf O O Lu O Lu O O Dy O Dy O O O O Dy O Dy O Dy Dy O O", "tags": "11100011011101111000110011011101001011001111000111100000000100000100000112211211111112122112122122112222121111211122211212222222211211212212112211111111111111111111", "positions_angstrom": [[8.159, 3.251, 14.645], [4.029, 8.284, 13.138], [5.842, 3.878, 11.83], [8.991, 2.382, 6.295], [5.299, 9.043, 7.194], [9.316, 6.219, 5.209], [8.591, 8.968, 12.456], [9.214, 2.125, 11.31], [4.609, 7.704, 7.777], [1.902, 2.166, 11.744], [6.832, 3.912, 15.323], [3.356, 6.801, 13.157], [9.418, 9.768, 7.556], [1.771, 10.103, 10.07], [6.944, 5.407, 9.785], [3.475, 9.12, 11.811], [4.384, 5.149, 9.51], [3.86, 3.095, 8.082], [1.38, 1.75, 6.654], [6.755, 5.609, 5.201], [6.236, 5.052, 14.338], [4.977, 7.638, 9.36], [10.026, 8.776, 5.208], [5.055, 3.831, 5.942], [9.565, 0.951, 15.256], [8.451, 3.591, 11.198], [8.08, 2.36, 7.648], [5.375, 6.249, 10.102], [9.357, 2.222, 14.297], [6.539, 2.685, 9.604], [10.437, 7.407, 7.406], [0.838, 8.634, 12.101], [5.292, 5.45, 5.875], [2.692, 6.386, 6.226], [2.596, 0.792, 9.313], [8.342, 5.941, 8.834], [0.285, 2.941, 14.256], [9.63, 5.427, 9.574], [0.071, 2.704, 6.567], [8.96, 0.892, 5.59], [1.971, 4.474, 9.732], [1.979, 9.726, 11.633], [2.441, 3.477, 12.427], [9.759, 8.254, 11.566], [9.948, 10.167, 6.058], [8.339, 5.241, 7.394], [8.464, 3.611, 5.376], [7.5, 1.57, 8.92], [0.818, 5.586, 13.602], [8.639, 1.228, 10.074], [5.533, 6.504, 11.657], [4.161, 2.634, 6.56], [5.199, 0.071, 7.709], [8.218, 5.172, 5.775], [0.951, 0.298, 6.055], [2.693, 2.35, 5.888], [10.4, 7.28, 5.776], [2.547, 5.174, 7.319], [3.906, 0.121, 8.687], [10.0, 8.652, 9.967], [8.208, 7.57, 8.675], [5.4, 6.366, 7.242], [3.919, 6.022, 5.191], [6.625, 0.3, 8.416], [1.715, 1.569, 8.217], [2.907, 1.813, 10.52], [4.995, 1.237, 6.583], [9.597, 8.398, 8.406], [3.162, 4.442, 8.647], [3.12, 7.67, 7.12], [1.366, 6.71, 5.374], [6.889, 3.821, 10.684], [2.164, 4.7, 18.848], [1.806, 9.752, 23.804], [1.807, 6.255, 23.809], [8.256, 9.965, 19.424], [4.014, 4.402, 19.695], [1.805, 2.752, 23.805], [6.485, 2.822, 18.071], [0.167, 9.663, 20.153], [4.261, 1.012, 19.638], [5.553, 8.434, 13.67], [2.417, 7.632, 18.774], [4.9, 6.244, 20.017], [0.218, 2.65, 20.147], [4.212, 4.505, 21.795], [7.732, 7.606, 18.504], [9.461, 4.51, 21.794], [2.957, 8.003, 23.38], [2.966, 9.929, 19.698], [7.27, 4.477, 16.821], [9.465, 8.002, 21.795], [10.429, 8.106, 17.918], [2.954, 1.003, 23.377], [6.732, 1.005, 21.991], [1.065, 6.248, 18.114], [0.371, 9.753, 22.275], [5.622, 6.254, 22.279], [6.724, 9.489, 18.196], [9.342, 8.103, 19.687], [9.458, 1.009, 21.792], [1.486, 4.505, 21.99], [9.498, 9.757, 23.743], [9.496, 2.757, 23.745], [1.68, 3.032, 16.651], [9.499, 6.254, 23.751], [3.23, 4.192, 14.962], [0.003, 6.444, 19.938], [4.148, 8.121, 19.633], [1.589, 2.629, 18.664], [6.736, 4.506, 21.989], [1.824, 6.374, 16.14], [0.452, 0.883, 18.226], [4.655, 3.88, 17.862], [4.208, 1.004, 21.795], [7.058, 6.254, 23.808], [4.248, 9.755, 23.753], [3.199, 1.496, 17.952], [9.486, 1.092, 19.653], [8.203, 1.005, 23.376], [5.76, 0.93, 18.111], [4.248, 6.252, 23.748], [8.208, 8.004, 23.379], [1.491, 8.004, 21.989], [2.954, 4.502, 23.379], [7.055, 2.756, 23.806], [6.738, 8.003, 21.991], [5.618, 2.756, 22.279], [7.057, 9.753, 23.805], [1.461, 9.534, 18.393], [6.935, 9.721, 16.256], [5.619, 9.753, 22.28], [4.931, 8.58, 17.814], [5.494, 9.71, 20.12], [0.369, 2.755, 22.276], [8.248, 7.318, 14.964], [8.206, 4.505, 23.378], [1.483, 1.004, 21.988], [1.178, 4.554, 15.281], [0.371, 6.255, 22.279], [3.537, 1.107, 15.184], [3.728, 2.741, 16.26], [4.213, 8.01, 21.798], [4.245, 2.754, 23.747], [1.363, 0.386, 15.078], [8.968, 1.55, 12.799], [1.485, 7.487, 14.367], [3.099, 9.013, 14.302], [0.319, 2.517, 11.201], [8.426, 6.341, 16.825], [10.256, 5.18, 16.895], [4.219, 4.767, 13.038], [1.735, 0.658, 12.527], [0.221, 9.126, 14.784], [5.57, 2.846, 20.016], [2.272, 9.729, 16.64], [7.267, 6.919, 13.102], [9.426, 6.701, 11.861], [4.475, 9.726, 15.863], [5.854, 2.707, 15.861], [8.624, 9.514, 14.681], [0.438, 4.972, 11.213], [8.235, 2.298, 18.733], [2.998, 2.63, 20.129]]}, "structure_after_r2SCAN": {"cell_angstrom": [10.5, 10.5, 29.0], "elements": "O Si O Si O O O Si Si Si Si O O O O O O O Si O O O O O O O O Si Si O O O Si Si Si Si O O O O O Si O Si Si O O Si O O O Si Si Si O O Si O O O O O O O O O O Si Si O O Si O O O O Hf O Hf O Hf O O O O O O O Hf O O O O Hf O Hf Hf Hf Hf Hf O O O O O O O O Hf Hf O O O O O O O O Hf Hf O O Hf O Hf O O Hf O Hf O Hf O O Hf O Hf O Hf Hf O Hf O O Lu O Lu O O Dy O Dy O O O O Dy O Dy O Dy Dy O O", "tags": "11100011011101111000110011011101001011001111000111100000000100000100000112211211111112122112122122112222121111211122211212222222211211212212112211111111111111111111", "positions_angstrom": [[8.121, 3.516, 14.262], [4.074, 8.411, 12.943], [5.82, 3.899, 11.776], [8.991, 2.382, 6.295], [5.299, 9.043, 7.194], [9.316, 6.219, 5.209], [8.62, 9.124, 12.31], [9.24, 2.137, 11.224], [4.609, 7.704, 7.777], [1.909, 2.26, 11.671], [6.843, 4.13, 15.05], [3.36, 6.956, 12.934], [9.418, 9.768, 7.556], [1.702, 10.208, 10.044], [6.938, 5.39, 9.73], [3.482, 9.283, 11.663], [4.391, 5.15, 9.492], [3.86, 3.095, 8.082], [1.38, 1.75, 6.654], [6.755, 5.609, 5.201], [6.227, 5.33, 14.169], [4.971, 7.642, 9.348], [10.026, 8.776, 5.208], [5.055, 3.831, 5.942], [9.516, 1.305, 15.208], [8.444, 3.581, 11.144], [8.08, 2.36, 7.648], [5.4, 6.244, 10.052], [9.327, 2.454, 14.112], [6.529, 2.671, 9.589], [10.437, 7.407, 7.406], [0.848, 8.738, 12.07], [5.292, 5.45, 5.875], [2.692, 6.386, 6.226], [2.614, 0.832, 9.309], [8.342, 5.941, 8.834], [0.2, 3.242, 13.926], [9.62, 5.445, 9.59], [0.071, 2.704, 6.567], [8.96, 0.892, 5.59], [1.976, 4.493, 9.726], [1.967, 9.855, 11.6], [2.404, 3.596, 12.348], [9.786, 8.336, 11.509], [9.948, 10.167, 6.058], [8.339, 5.241, 7.394], [8.464, 3.611, 5.376], [7.496, 1.566, 8.91], [0.875, 5.835, 13.419], [8.662, 1.213, 10.02], [5.578, 6.525, 11.589], [4.161, 2.634, 6.56], [5.199, 0.071, 7.709], [8.218, 5.172, 5.775], [0.951, 0.298, 6.055], [2.693, 2.35, 5.888], [10.4, 7.28, 5.776], [2.547, 5.174, 7.319], [3.906, 0.121, 8.687], [10.062, 8.672, 9.92], [8.208, 7.57, 8.675], [5.4, 6.366, 7.242], [3.919, 6.022, 5.191], [6.625, 0.3, 8.416], [1.715, 1.569, 8.217], [2.954, 1.872, 10.49], [4.995, 1.237, 6.583], [9.597, 8.398, 8.406], [3.162, 4.442, 8.647], [3.12, 7.67, 7.12], [1.366, 6.71, 5.374], [6.887, 3.817, 10.656], [2.239, 4.81, 18.451], [1.87, 9.915, 23.454], [1.871, 6.417, 23.458], [8.319, 10.121, 19.084], [4.081, 4.556, 19.35], [1.868, 2.914, 23.454], [6.566, 2.968, 17.767], [0.217, 9.819, 19.814], [4.316, 1.171, 19.305], [5.606, 8.603, 13.415], [2.466, 7.746, 18.511], [4.971, 6.397, 19.673], [0.281, 2.79, 19.784], [4.275, 4.667, 21.444], [7.753, 7.773, 18.205], [9.525, 4.673, 21.443], [3.021, 8.166, 23.03], [3.033, 10.086, 19.359], [7.352, 4.618, 16.547], [9.528, 8.165, 21.445], [10.456, 8.211, 17.614], [3.017, 1.165, 23.027], [6.796, 1.168, 21.641], [1.098, 6.373, 17.861], [0.435, 9.915, 21.925], [5.686, 6.417, 21.929], [6.77, 9.652, 17.875], [9.365, 8.264, 19.37], [9.522, 1.172, 21.442], [1.55, 4.667, 21.64], [9.561, 9.919, 23.393], [9.559, 2.919, 23.394], [1.665, 3.017, 16.232], [9.563, 6.417, 23.4], [3.272, 4.438, 14.795], [0.03, 6.588, 19.641], [4.221, 8.265, 19.29], [1.642, 2.775, 18.316], [6.8, 4.668, 21.638], [1.841, 6.559, 15.926], [0.533, 0.995, 17.852], [4.756, 4.07, 17.538], [4.271, 1.166, 21.444], [7.122, 6.416, 23.457], [4.312, 9.918, 23.402], [3.282, 1.7, 17.62], [9.566, 1.226, 19.303], [8.267, 1.167, 23.026], [5.8, 1.096, 17.773], [4.312, 6.414, 23.398], [8.271, 8.166, 23.028], [1.555, 8.166, 21.638], [3.018, 4.664, 23.028], [7.119, 2.919, 23.455], [6.802, 8.165, 21.64], [5.682, 2.918, 21.928], [7.121, 9.915, 23.455], [1.518, 9.62, 18.113], [6.962, 9.95, 15.947], [5.683, 9.916, 21.929], [4.993, 8.725, 17.485], [5.562, 9.874, 19.774], [0.432, 2.917, 21.925], [8.336, 7.584, 14.796], [8.269, 4.667, 23.028], [1.546, 1.166, 21.638], [1.216, 4.741, 15.041], [0.434, 6.418, 21.928], [3.571, 1.318, 14.882], [3.811, 2.928, 15.969], [4.277, 8.172, 21.447], [4.309, 2.916, 23.397], [1.344, 0.788, 15.145], [8.992, 1.557, 12.716], [1.492, 7.774, 14.24], [3.191, 9.114, 14.139], [0.328, 2.557, 11.092], [8.497, 6.501, 16.577], [10.318, 5.272, 16.64], [4.218, 4.943, 12.866], [1.726, 0.781, 12.481], [0.273, 9.483, 14.692], [5.632, 3.01, 19.68], [2.401, 9.916, 16.424], [7.296, 7.131, 12.97], [9.402, 6.804, 11.817], [4.549, 9.965, 15.58], [5.896, 2.882, 15.53], [8.683, 9.813, 14.461], [0.451, 5.021, 11.244], [8.301, 2.421, 18.414], [3.048, 2.79, 19.79]]}, "notes_on_the_results": {"known_limit": "Where our DFT code holds a lanthanide's 4f shell in the core, it uses pslibrary's PAW files with an added f projector. That projector was set by agreement with VASP, so a repeat in VASP isn't wholly independent. "}, "run_times": ["melt and quench of 2 cells with the learned potential PET-MAD, 64 runs (164 atoms): 1,991 to 6,834 s each on 4 vCPUs (AMD EPYC, Intel Xeon).", "r²SCAN relaxation in our DFT code, 128 runs (164 atoms): 151 to 884 s each on 16 vCPUs (AMD EPYC, Intel Xeon).", "HSE06 single point in our DFT code, 4 runs (164 atoms): 485 to 964 s each on 16 vCPUs (AMD EPYC, Intel Xeon)."]}